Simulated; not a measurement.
{"formula": "Si", "space_group": "Fd-3m", "property": "point defect", "of": {"defect": "interstitial Au"}, "method": {"name": "DD-RSH-CAM supercell at one k-point, with the atoms relaxed from where r²SCAN left them after a search in PBEsol, and corrected for its size, with r²SCAN's changes of energy in a larger supercell of 128 atoms", "program": "VASP 6.6.1, with our DFT code for the band gap and the permittivities, and pydefect 0.10.1 for the correction", "known_error": "Only four levels of V to Ni in semiconductors were checked, which were 0.5 eV from measured ones on average and up to 1.2; those tests had no larger supercell, no relaxation in the hybrid and no 4d or 5d guest. This method failed a later check on impurities in Si. It missed 2 of 9 measured levels, and we allowed at most a fifth. With each missed one put at a band edge, it was off by 11% of the gap on average, and a guess of mid-gap by 25%. That leaves out 24 more, which it hadn't settled or hadn't been run for."}, "notes": ["Charges from +3 to −1 were calculated, in a supercell of 54 atoms whose images lie 11.5 Å apart. There, at one mean-value k-point, away from Γ, VASP relaxed ten defect structures with PBEsol, and then, with r²SCAN, the best at each charge that the defect held. A relaxation stops, often at its first step in the second functional, once it is predicted to gain under 4 meV more in the first or 8 meV in the second, and that gain is counted. One that runs out of steps may have up to 50 meV left. The size correction (after Kumagai and Oba) uses a static permittivity of 11.7.", "VASP then relaxed the perfect cell and five of the defect's structures in DD-RSH-CAM, on the same lattice. The perfect cell's atoms hardly moved. The valence-band top is the perfect cell's highest level, moved by r²SCAN's step from its k-point to the true top, and the gap of 1.1 eV is DD-RSH-CAM's by our DFT code. DD-RSH-CAM's share of exact exchange falls from 100% at short range to 8% at long range, which is the inverse of the crystal's electronic permittivity, and is half way between at 0.4 Å.", "Where Au has a partly filled d or f shell, its levels are less sure, since its starting structures and spins come from semilocal functionals, and a hybrid too can misplace such a shell.", "Each charge's spin was chosen at a k-point that splits degenerate levels, and in PBEsol unless another came close there, so a higher one may be the true one. Only its likeliest places were calculated, so a lower one may have been missed. Only the nearest neighbours are listed, so longer bonds may be left out.", "Spin–orbit coupling is left out, though it is strong in the 5d shell of Au, so any level or spin that involves that shell is less sure."], "caution": "Some of these results are doubtful; see the notes after them.", "structure": {"origin_choice": 2, "cell": {"a": 5.444}, "sites": [["Si", "8a", 0.125, 0.125, 0.125]], "relaxed_in": "r²SCAN", "starting_structure": "a measured one from the Crystallography Open Database"}, "values": {"host_band_gap_eV": 1.08}, "ground_state": {"method": "r²SCAN", "program": "our DFT code", "energy_above_hull_meV_per_atom": 0, "magnetic_order": "none"}, "notes_on_the_results": {"notes": ["A carrier is widely spread in the hybrid. In so small a cell its exchange with itself and the size correction then make its level too deep, so that isn't settled.", "With r²SCAN, VASP also relaxed the states that are stable or nearly so in a larger supercell, of 128 atoms whose images lie 15.4 Å apart, and corrected them likewise. That changed their energies by +0.01 eV at +1, −0.04 eV at 0 and −0.13 eV at −1. DD-RSH-CAM wasn't run in that cell, and its energies at those charges are given the same changes.", "As the Fermi level rises through the gap, the defect's charge goes from +1 to 0. (+1/0) isn't settled, and came out 0.92 eV above the valence-band top and 0.16 eV below the conduction-band bottom. No negative state was found to be stable in the gap (though the crossing (0/−1) lies only 0.13 eV inside the conduction band).", "Counting from the valence-band top, the study from r²SCAN's energies, in HSE06's gap of 1.1 eV, has (+1/0) at 0.90 eV. That puts (+1/0) 0.24 eV below HSE06's conduction-band bottom.", "At a charge of +1, it has 9 Si at 2.45 to 2.83 Å. At a charge of 0, with one unpaired electron and 35% of the atoms' spin on one Au, it has 10 Si at 2.45 to 2.92 Å.", "At a charge of +3 it can rearrange, but the best such structure that was found misses being stable by 0.53 eV where it comes nearest: it has 6 Si at 2.43 to 2.47 Å.", "The defect's own relaxation in DD-RSH-CAM gained 0.01 eV at +3, 0.01 eV at +2, 0.01 eV at +1, 0.01 eV at 0 and 0.01 eV at −1. At a charge of 0 a carrier has a wide orbital, which in so small a cell gains up to 0.16 eV too much by exchange with itself, so it may be bound that much less.", "The following capture's numbers are only for information, and aren't settled, since its level isn't. At a charge of 0 the defect can capture a hole from the valence-band top, which frees 0.92 eV. The atoms then move, by 0.9 amu^½ Å in mass-weighted distance, and give 0.03 eV to phonons, so the emission peaks at 0.89 eV. They relax too little within the cell for the phonons' energy to be told from noise, but by a classical estimate the band is 0.10 eV wide at half its height at 300 K. As it came, that energy is 47 meV, for a Huang–Rhys factor of 0.7, which is only for information. The two states' parabolas cross 6.0 eV up, which is the classical barrier to capture without light. Any error in DD-RSH-CAM's gap passes into these energies.", "The functionals r²SCAN, HSE06 and DD-RSH-CAM agree that this defect can turn positive (a donor level), and that it is stable at a charge of +1 and 0. A level counts here however deep it is, and needn't dope the crystal. No level has a value in two of them. These results aren't independent: each hybrid starts from r²SCAN's structures and spins and tries no other charge, and r²SCAN takes HSE06's band edges.", "Across a series of dopants between the atoms in this crystal, r²SCAN, HSE06 and DD-RSH-CAM mostly agree on the trend of the levels that all three give as values. Among 7 dopants, 17 pairs of those levels have the same charges and lie at least 5% of the gap apart in some functional, and all three put 15 of these pairs in the same order. That leaves out any level that one of them doesn't settle, on which they may agree less. On whether a dopant can turn positive, negative, both or neither anywhere in the gap, they agree for 14 of the 14 whose stable charges all three give.", "The remaining notes are on the crystal's structure and ground state.", "At its size, the gap in r²SCAN is typically 20 to 40% too narrow, by our tests, and can be under half the real one."]}, "run_times": {"this_property": ["Our DFT code, r²SCAN DFPT permittivity and Born charges with their ground state (2 atoms, 7×7×7 k-mesh, 12×12×12 k-mesh for the density and further k-points of its own for the field's response): 10 s on 4 vCPUs (Intel Xeon).", "Our DFT code, RPA@r²SCAN dielectric matrix at one q-point with its ground state (2 atoms, 2×2×2 k-mesh, 362 empty bands, 150 eV screening cutoff): 2 s on 4 vCPUs (Intel Xeon).", "Our DFT code, DD-RSH-CAM single point (2 atoms, 7×7×7 k-mesh): 3 s on 16 vCPUs (Intel Xeon).", "Our DFT code, DD-RSH-CAM's screened stand-in single point with band energies (2 atoms, 7×7×7 k-mesh, bands at 3 k-points): 5 s on 16 vCPUs (Intel Xeon).", "Our DFT code, r²SCAN single point (2 atoms, 6×6×6 k-mesh): 5 s on 4 vCPUs (Intel Xeon).", "Our DFT code, HSE06 single point with band energies (2 atoms, 7×7×7 k-mesh, bands at 3 k-points): 4 s on 16 vCPUs (Intel Xeon).", "Our DFT code, r²SCAN single point with band energies (2 atoms, 432 k-points, bands at 4 k-points): 5 s on 4 vCPUs (Intel Xeon).", "Our DFT code, r²SCAN DFPT Γ-point phonons, permittivity and Born charges with their ground state (2 atoms, 7×7×7 k-mesh, 12×12×12 k-mesh for the density and further k-points of its own for the field's response): 14 s on 4 vCPUs (Intel Xeon).", "pydefect, finite-size charge corrections, 20 runs: 2 to 3 s each on 4 vCPUs (AMD EPYC), summing to 47 s.", "Its runs, timed or not, include those on the perfect crystal, and the semilocal search for the defect's structures."]}}